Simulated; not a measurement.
{"formula": "MnP2O7", "space_group": "P2_1/c", "property": "relaxed structure and formation energy", "method": {"name": "r²SCAN+U (U = 1.7 eV on Mn)", "program": "dft", "known_error": "On oxides and halides with a U in our tests, it missed measured formation enthalpies by 0.03 eV per atom and volumes by 1% on average. Its competing phases and elements may have used any of our builds. Put on one zero, their energies agreed within 0.13 meV per atom in nine of ten, but about one magnetic run in fifty ended in another state."}, "notes": ["A learned potential took the relaxation's first steps, and DFT finished it. No distortion of lower symmetry was looked for, except any that an order of spins or orbitals brings, so the crystal may be unstable against one.", "The hull is built from a list of measured and predicted phases of these elements, in the same method. Most of those were relaxed by a learned potential and then loosely by DFT, which in a few left the potential's cell as it was.", "The energies of the metals with a U, and of O₂, F₂ and Cl₂, each have a shift that is fitted to measured formation enthalpies.", "A label such as P1 counts that element's sites, in the structure's order.", "The formation energy is relative to Mn's fitted energy, black P (measured enthalpies usually start from red P or else from white P, which lies higher) and O₂'s fitted energy.", "Its gap is called direct or indirect in the zone of the magnetic cell, which is twice as large as the crystal's primitive cell and folds its bands.", "In our tests on oxides, the gap in r²SCAN with a U missed measured ones by 0.5 eV on average, and was about as often too wide as too narrow.", "r²SCAN+U can choose the wrong magnetic order, or give one to a crystal that really has none."], "structure": {"cell": {"a": 4.801, "b": 12.35, "c": 9.007, "beta": 120.79}, "sites": [["Mn", "4e", 0.1236, 0.1491, 0.3416], ["P", "4e", 0.2767, 0.6953, 0.5607], ["P", "4e", 0.3883, 0.0186, 0.6967], ["O", "4e", 0.0218, 0.1878, 0.1184], ["O", "4e", 0.1708, 0.533, 0.2554], ["O", "4e", 0.2066, 0.7391, 0.1808], ["O", "4e", 0.2105, 0.1076, 0.5643], ["O", "4e", 0.3326, 0.5737, 0.6325], ["O", "4e", 0.4153, 0.2307, 0.9336], ["O", "4e", 0.4631, 0.0629, 0.3666]], "relaxed_in": "r²SCAN+U (U = 1.7 eV on Mn)", "before_relaxation": {"source": "a calculated one from the Materials Project", "space_group": "P2_1/c", "cell": {"a": 4.79, "b": 12.319, "c": 8.992, "beta": 120.8}, "sites": [["Mn", "4e", 0.1244, 0.1492, 0.342], ["P", "4e", 0.2762, 0.6952, 0.5605], ["P", "4e", 0.3881, 0.0186, 0.6967], ["O", "4e", 0.0212, 0.1875, 0.1187], ["O", "4e", 0.1698, 0.5328, 0.2547], ["O", "4e", 0.2055, 0.739, 0.1801], ["O", "4e", 0.2116, 0.1077, 0.5643], ["O", "4e", 0.3332, 0.5738, 0.6329], ["O", "4e", 0.4157, 0.2308, 0.9335], ["O", "4e", 0.463, 0.0629, 0.3662]]}}, "values": {"formation_energy_eV_per_atom": -2.246, "energy_above_hull_meV_per_atom": 0, "band_gap_eV": 2.44, "gap_is_direct": true, "least_direct_gap_eV": 2.44, "density_g_per_cm3": 3.31, "volume_Å3_per_atom": 11.47, "magnetic_order": "antiferromagnetic", "kind_of_order_is_decided_in_this_method": true, "net_moment_μB_per_formula_unit": 0.0, "dimensions_of_bonding": 3, "is_polar": false, "nearest_neighbours_Å": {"P–O": 1.5, "Mn–O": 1.86}, "neighbours": {"Mn": "6 O at 1.86 to 1.91 Å [MnO₆ octahedron]", "P1 and P2": "4 O at 1.50 to 1.60 Å", "O1, O2, O3, O4, O6 and O7": "1 P at 1.50 to 1.53 Å and 1 Mn at 1.86 to 1.91 Å (P–O–Mn 130 to 153°)", "O5": "2 P at 1.59 and 1.60 Å (133° apart)"}, "lowest_mixture_of_other_formulas": [{"formula": "MnP3O9", "space_group": "Pccn", "share_of_atoms": 0.65, "formation_energy_eV_per_atom": -2.347, "structure_is_from": "the Materials Project"}, {"formula": "MnPO4", "space_group": "P2_1/c", "share_of_atoms": 0.3, "formation_energy_eV_per_atom": -2.34, "structure_is_by_analogy": true}, {"formula": "O2", "share_of_atoms": 0.05}], "energy_above_that_mixture_meV_per_atom": -18}, "notes_on_the_results": {"notes": ["Through its 6 O, Mn shares corners with 6 P. Through its 4 O, each P shares corners with 3 Mn and 1 P (P–O–P 133°).", "Another structure of this formula, one from the Materials Project in space group P-1, lies 3 meV per atom below the crystal, which counts as a tie, and its volume is about 3% larger.", "Another structure of this formula, one from the Materials Project in space group P2_1, lies 7 meV per atom above the crystal.", "Occupations of the d shells' natural orbitals, out of 1 for each spin, with U = 1.7 eV on Mn: Mn, majority 0.99 × 3, 0.45, 0.43 and minority 0.30 × 2, 0.14, 0.13, 0.12."]}, "run_times": {"relaxation_and_ground_state": ["The learned potential PET-OMat, first guess at the structure, which DFT may not use (40 atoms): 13 s on 4 vCPUs (AMD EPYC).", "r²SCAN+U single point, 20 runs (spin-polarised): from 8 s (40 atoms, 20 k-points) to 77 s (40 atoms, 96 k-points) on 16 vCPUs (AMD EPYC), summing to 6.6 min.", "r²SCAN+U single point (40 atoms, 20 k-points, light settings): 14 s on 4 vCPUs (AMD EPYC).", "r²SCAN+U relaxation (40 atoms, 20 k-points, spin-polarised, 6 steps): 24 s on 16 vCPUs (AMD EPYC).", "r²SCAN+U single point with band energies, 3 runs (80 atoms, 48 k-points, spin-polarised): from 55 s (bands at 10 k-points) to 2.3 min (bands at 42 k-points) on 16 vCPUs (AMD EPYC), summing to 5.0 min.", "Together these used 3.2 vCPU-hours."]}}